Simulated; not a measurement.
{"formula": "Ba2CoRhO6", "space_group": "I4/mmm", "property": "electric field gradients and quadrupole couplings", "method": {"name": "r²SCAN+U (U = 2.3 eV on Co)", "program": "dft", "known_error": "In our tests on 74 crystals, none a known magnet or with a U, 83 quadrupole couplings lay typically 10% from the measured ones, but small ones can be far off, and in four salts with nearly degenerate d orbitals Fe's Mössbauer splittings were mostly 1.6 to 3 times too large."}, "notes": ["The gradients are for atoms at rest. Vzz is the tensor's principal value of largest size. A coupling is the size of eQVzz/h, for the isotope's tabulated quadrupole moment Q (Stone, IAEA, INDC(NDS)-0833, 2021). A site's number counts its element's sites in the structure's order.", "The gradients are those of the magnetic state, whose order, uneven filling of the orbitals or slight distortion can give a site a gradient or an asymmetry that the structure's symmetry forbids. Where it makes a site's atoms differ, the largest is given. An NQR line leaves out the hyperfine field of that order, which would split it.", "The remaining notes are on the crystal's structure and ground state.", "r²SCAN+U can choose the wrong magnetic order, or give one to a crystal that really has none."], "caution": "Some of these results are doubtful; see the notes after them.", "values": {"sites": {"Ba": {"Vzz_1e21_V_per_m2": 0.78, "asymmetry": 0.0, "isotope": "137Ba", "quadrupole_coupling_size_MHz": 4.44, "highest_NQR_line_MHz": 2.22}, "Co": {"Vzz_1e21_V_per_m2": 9.95, "asymmetry": 0.0, "Vzz_axis": "along c (towards a neighbouring O)", "isotope": "59Co", "quadrupole_coupling_size_MHz": 101, "highest_NQR_line_MHz": 21.7}, "Rh": {"Vzz_1e21_V_per_m2": -1.79, "asymmetry": 0.0}, "O1": {"Vzz_1e21_V_per_m2": 10.5, "asymmetry": 0.0, "isotope": "17O", "quadrupole_coupling_size_MHz": 6.48, "highest_NQR_line_MHz": 1.95}, "O2": {"Vzz_1e21_V_per_m2": 10.7, "asymmetry": 0.0, "isotope": "17O", "quadrupole_coupling_size_MHz": 6.6, "highest_NQR_line_MHz": 1.98}}}, "structure": {"cell": {"a": 5.738, "c": 7.797}, "sites": [["Ba", "4d", 0, 0.5, 0.25], ["Co", "2a", 0, 0, 0], ["Rh", "2b", 0, 0, 0.5], ["O", "4e", 0, 0, 0.2438], ["O", "8h", 0.2586, 0.2586, 0]], "relaxed_in": "r²SCAN+U (U = 2.3 eV on Co)", "starting_structure": "a calculated one from the Alexandria database"}, "ground_state": {"method": "r²SCAN+U", "program": "dft", "energy_above_hull_meV_per_atom": 29, "magnetic_order": "ferromagnetic", "kind_of_order_is_decided_in_this_method": false}, "notes_on_the_results": {"notes": ["By Löwdin's projections, Co's d orbitals hold 6.98 electrons, and dxy + dx²−y² − (dxz + dyz)/2 − dz² is +0.55, with z along the axis of Vzz. These counts move charge from anions to cations, so they compare only between sites with like neighbours, and to about 0.03 electron. A positive imbalance makes Vzz more positive, but uneven p orbitals, which aren't counted, often outweigh it.", "At Ba, Rh, O1 and O2, a coarser mesh of k-points may change the gradient by up to a quarter, or by 0.04 × 10²¹ V/m² where it is small.", "The remaining notes are on the crystal's structure and ground state.", "The Co and Rh ions lie on a symmetry axis and, by a rough count from the net moment, may have their d level partly filled, and no run started from a Jahn–Teller distortion that alternates from ion to ion. So r²SCAN+U could have missed a gap that needs such a distortion, or an order of the orbitals or charges.", "The electrons with a U may settle in several states, and this is the lowest that a search found in this cell.", "The crystal comes out as a metal with its U, which suits insulators: a U favours moments, and an order of charges or orbitals that would open a gap can be missed.", "The ground state leaves out spin–orbit coupling, which is strong on Rh, and can change or remove the moments, and with them the order and any gap."]}, "run_times": {"this_property": ["r²SCAN+U single point with electric field gradients, 2 runs (10 atoms, spin-polarised): 29 s (1,536 k-points) and 50 s (15×15×15 k-mesh) on 16 vCPUs (AMD EPYC).", "r²SCAN+U single point (10 atoms, 1,024 k-points, spin-polarised): 24 s on 16 vCPUs (AMD EPYC).", "Together these used 27 vCPU-minutes."]}}